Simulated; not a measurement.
{"formula": "NaCrTi2O6", "space_group": "C2/c", "property": "Bader charges", "method": {"name": "r²SCAN+U (U = 1 eV on Cr and 1.4 eV on Ti), with Bader's analysis of the density", "program": "our DFT code", "known_error": "In our tests on over 100 crystals, our DFT code's and VASP's mean charges of an element differed by 0.01 e in the median, and by about 0.3 e at most, in perchlorates, where our DFT code's match a calculation with all the electrons."}, "notes": ["A Bader charge is not an oxidation state: in a salt it's usually smaller, and in an alloy it also counts how the atoms share the space.", "Our own script averages the atoms' charges, and gives any maximum of the density on a bond between two like atoms of a non-metal or metalloid to those atoms.", "The remaining notes are on the crystal's structure and ground state.", "In our tests on oxides, the gap in r²SCAN with a U missed measured ones by 0.5 eV on average, and was about as often too wide as too narrow.", "r²SCAN+U can choose the wrong magnetic order, or give one to a crystal that really has none."], "values": {"mean_charges_e": {"Na": 0.9, "Cr": 1.89, "Ti": 2.32, "O": -1.24}, "mean_basin_volumes_Å3": {"Na": 8.9, "Cr": 7.9, "Ti": 7.7, "O": 15.2}}, "structure": {"cell": {"a": 10.82, "b": 8.95, "c": 5.498, "beta": 112.21}, "sites": [["Na", "4e", 0, 0.2001, 0.25], ["Cr", "4e", 0, 0.5743, 0.25], ["Ti", "8f", 0.2253, 0.1048, 0.8364], ["O", "8f", 0.097, 0.4163, 0.1406], ["O", "8f", 0.1502, 0.0225, 0.5033], ["O", "8f", 0.1498, 0.2887, 0.7772]], "relaxed_in": "r²SCAN+U (U = 1 eV on Cr and 1.4 eV on Ti)", "starting_structure": "a calculated one from the Open Quantum Materials Database"}, "ground_state": {"method": "r²SCAN+U", "program": "our DFT code", "energy_above_hull_meV_per_atom": 43, "magnetic_order": "antiferromagnetic"}, "run_times": {"this_property": ["Our DFT code, r²SCAN+U single point with Bader charges (40 atoms, 84 k-points, spin-polarised): 1.7 min on 16 vCPUs (Intel Xeon)."]}}